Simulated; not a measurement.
{"formula": "CrVO3", "space_group": "P1", "property": "electric field gradients and quadrupole couplings", "method": {"name": "r²SCAN+U (U = 1 eV on Cr and 1 eV on V)", "program": "dft", "known_error": "In our tests on 74 crystals, none a known magnet or with a U, 83 quadrupole couplings lay typically 10% from the measured ones, but small ones can be far off, and in four salts with nearly degenerate d orbitals Fe's Mössbauer splittings were mostly 1.6 to 3 times too large."}, "notes": ["The gradients are for atoms at rest. Vzz is the tensor's principal value of largest size. A coupling is the size of eQVzz/h, for the isotope's tabulated quadrupole moment Q (Stone, IAEA, INDC(NDS)-0833, 2021). A site's number counts its element's sites in the structure's order.", "The gradients are those of the magnetic state, whose order, uneven filling of the orbitals or slight distortion can give a site a gradient or an asymmetry that the structure's symmetry forbids. Where it makes a site's atoms differ, the largest is given. An NQR line leaves out the hyperfine field of that order, which would split it.", "The remaining notes are on the crystal's structure and ground state.", "In our tests on oxides, the gap in r²SCAN with a U missed measured ones by 0.5 eV on average, and was about as often too wide as too narrow.", "r²SCAN+U can choose the wrong magnetic order, or give one to a crystal that really has none."], "caution": "Some of these results are doubtful; see the notes after them.", "structure": {"cell": {"a": 5.01, "b": 5.405, "c": 8.647, "alpha": 105.05, "beta": 90.01, "gamma": 117.45}, "sites": [["Cr", "1a", 0, 0, 0], ["Cr", "1a", 0.0378, 0.0836, 0.348], ["Cr", "1a", 0.2909, 0.5869, 0.0986], ["Cr", "1a", 0.7918, 0.5848, 0.6015], ["V", "1a", 0.249, 0.491, 0.7481], ["V", "1a", 0.4911, 0.9882, 0.4987], ["V", "1a", 0.549, 0.0911, 0.8494], ["V", "1a", 0.7419, 0.4897, 0.2487], ["O", "1a", 0.1984, 0.7935, 0.297], ["O", "1a", 0.238, 0.7917, 0.6483], ["O", "1a", 0.2433, 0.7926, 0.9511], ["O", "1a", 0.2926, 0.2913, 0.2028], ["O", "1a", 0.295, 0.2969, 0.8993], ["O", "1a", 0.3358, 0.2959, 0.5481], ["O", "1a", 0.7103, 0.7925, 0.8001], ["O", "1a", 0.7406, 0.7941, 0.1471], ["O", "1a", 0.7437, 0.7927, 0.4539], ["O", "1a", 0.7985, 0.2932, 0.3985], ["O", "1a", 0.7907, 0.2887, 0.7013], ["O", "1a", 0.8404, 0.2917, 0.0485]], "relaxed_in": "r²SCAN+U (U = 1 eV on Cr and 1 eV on V)", "starting_structure": "a calculated one from the Materials Project"}, "values": {"sites": {"Cr1": {"Vzz_1e21_V_per_m2": 0.56, "asymmetry": 0.96, "isotope": "53Cr", "quadrupole_coupling_size_MHz": 2.04, "highest_NQR_line_MHz": 1.17}, "Cr2": {"Vzz_1e21_V_per_m2": 0.31, "asymmetry": 0.85, "isotope": "53Cr", "quadrupole_coupling_size_MHz": 1.14, "highest_NQR_line_MHz": 0.632}, "Cr3": {"Vzz_1e21_V_per_m2": 0.76, "asymmetry": 0.8, "isotope": "53Cr", "quadrupole_coupling_size_MHz": 2.77, "highest_NQR_line_MHz": 1.53}, "Cr4": {"Vzz_1e21_V_per_m2": 0.87, "asymmetry": 0.73, "isotope": "53Cr", "quadrupole_coupling_size_MHz": 3.15, "highest_NQR_line_MHz": 1.71}, "V1": {"Vzz_1e21_V_per_m2": -8.31, "asymmetry": 0.33, "Vzz_axis": "towards a neighbouring O", "isotope": "51V", "quadrupole_coupling_size_MHz": 10.4, "highest_NQR_line_MHz": 2.21}, "V2": {"Vzz_1e21_V_per_m2": 8.0, "asymmetry": 0.34, "Vzz_axis": "at 60° to its shortest bond (to O)", "isotope": "51V", "quadrupole_coupling_size_MHz": 10.1, "highest_NQR_line_MHz": 2.13}, "V3": {"Vzz_1e21_V_per_m2": -7.47, "asymmetry": 0.63, "Vzz_axis": "at 77° to its shortest bond (to O)", "isotope": "51V", "quadrupole_coupling_size_MHz": 9.4, "highest_NQR_line_MHz": 1.93}, "V4": {"Vzz_1e21_V_per_m2": 8.4, "asymmetry": 0.29, "Vzz_axis": "at 62° to its shortest bond (to O)", "isotope": "51V", "quadrupole_coupling_size_MHz": 10.6, "highest_NQR_line_MHz": 2.24}, "O1": {"Vzz_1e21_V_per_m2": -3.73, "asymmetry": 0.86, "isotope": "17O", "quadrupole_coupling_size_MHz": 2.31, "highest_NQR_line_MHz": 0.625}, "O2": {"Vzz_1e21_V_per_m2": -3.7, "asymmetry": 0.36, "isotope": "17O", "quadrupole_coupling_size_MHz": 2.29, "highest_NQR_line_MHz": 0.672}, "O3": {"Vzz_1e21_V_per_m2": -4.42, "asymmetry": 0.25, "isotope": "17O", "quadrupole_coupling_size_MHz": 2.74, "highest_NQR_line_MHz": 0.811}, "O4": {"Vzz_1e21_V_per_m2": -3.51, "asymmetry": 0.69, "isotope": "17O", "quadrupole_coupling_size_MHz": 2.17, "highest_NQR_line_MHz": 0.604}, "O5": {"Vzz_1e21_V_per_m2": -4.08, "asymmetry": 0.43, "isotope": "17O", "quadrupole_coupling_size_MHz": 2.53, "highest_NQR_line_MHz": 0.734}, "O6": {"Vzz_1e21_V_per_m2": -3.37, "asymmetry": 0.78, "isotope": "17O", "quadrupole_coupling_size_MHz": 2.09, "highest_NQR_line_MHz": 0.573}, "O7": {"Vzz_1e21_V_per_m2": -4.17, "asymmetry": 0.65, "isotope": "17O", "quadrupole_coupling_size_MHz": 2.58, "highest_NQR_line_MHz": 0.724}, "O8": {"Vzz_1e21_V_per_m2": -4.24, "asymmetry": 0.56, "isotope": "17O", "quadrupole_coupling_size_MHz": 2.63, "highest_NQR_line_MHz": 0.747}, "O9": {"Vzz_1e21_V_per_m2": -3.95, "asymmetry": 0.76, "isotope": "17O", "quadrupole_coupling_size_MHz": 2.44, "highest_NQR_line_MHz": 0.673}, "O10": {"Vzz_1e21_V_per_m2": -3.67, "asymmetry": 0.88, "isotope": "17O", "quadrupole_coupling_size_MHz": 2.27, "highest_NQR_line_MHz": 0.613}, "O11": {"Vzz_1e21_V_per_m2": -3.89, "asymmetry": 0.37, "isotope": "17O", "quadrupole_coupling_size_MHz": 2.41, "highest_NQR_line_MHz": 0.705}, "O12": {"Vzz_1e21_V_per_m2": -3.07, "asymmetry": 0.54, "isotope": "17O", "quadrupole_coupling_size_MHz": 1.9, "highest_NQR_line_MHz": 0.543}}}, "ground_state": {"method": "r²SCAN+U", "program": "dft", "energy_above_hull_meV_per_atom": 9, "magnetic_order": "antiferromagnetic"}, "notes_on_the_results": {"notes": ["By Löwdin's projections, V1's d orbitals hold 3.29 electrons, and dxy + dx²−y² − (dxz + dyz)/2 − dz² is −0.63, with z along the axis of Vzz; V2's d orbitals hold 3.28 electrons, and dxy + dx²−y² − (dxz + dyz)/2 − dz² is +0.47, with z along the axis of Vzz; V4's d orbitals hold 3.27 electrons, and dxy + dx²−y² − (dxz + dyz)/2 − dz² is +0.51, with z along the axis of Vzz. These counts move charge from anions to cations, so they compare only between sites with like neighbours, and to about 0.03 electron. A positive imbalance makes Vzz more positive, but uneven p orbitals, which aren't counted, often outweigh it.", "Where the asymmetry is near 1, Vzz's sign and axis say little.", "The remaining notes are on the crystal's structure and ground state.", "The electrons with a U may settle in several states, and this is the lowest that a search found in this cell."]}, "run_times": {"this_property": ["r²SCAN+U single point with electric field gradients (40 atoms, 128 k-points, spin-polarised): 8.4 min on 16 vCPUs (Intel Xeon).", "r²SCAN+U single point (40 atoms, 128 k-points, spin-polarised): 4.4 min on 16 vCPUs (AMD EPYC).", "Together these used 3.4 vCPU-hours."]}}